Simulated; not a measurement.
{"formula": "Hf2Pt9Cu", "space_group": "P4/mmm", "property": "electric field gradients and quadrupole couplings", "method": {"name": "r²SCAN", "program": "dft", "known_error": "These runs use's own PAW data, which differ from the ground state's."}, "notes": ["The gradients are for atoms at rest. Vzz is the tensor's principal value of largest size. A coupling is the size of eQVzz/h, for the isotope's tabulated quadrupole moment Q (Stone, IAEA, INDC(NDS)-0833, 2021). A site's number counts its element's sites in the structure's order.", "Spin–orbit coupling is left out, which can move the gradients at and beside Hf and Pt. In our tests it moved some heavy elements' by next to nothing, and Bi's in Bi₂Se₃ by over half."], "caution": "Some of these results are doubtful; see the notes after them.", "structure": {"cell": {"a": 3.973, "c": 11.812}, "sites": [["Hf", "2g", 0, 0, 0.3249], ["Pt", "1c", 0.5, 0.5, 0], ["Pt", "2e", 0, 0.5, 0.5], ["Pt", "2h", 0.5, 0.5, 0.331], ["Pt", "4i", 0, 0.5, 0.1612], ["Cu", "1a", 0, 0, 0]], "relaxed_in": "r²SCAN", "starting_structure": "a calculated one from the Alexandria database"}, "values": {"sites": {"Hf": {"Vzz_1e21_V_per_m2": -1.32, "asymmetry": 0.0, "isotope": "177Hf", "quadrupole_coupling_size_MHz": 108, "highest_NQR_line_MHz": 23.1}, "Pt1": {"Vzz_1e21_V_per_m2": -1.06, "asymmetry": 0.0, "Vzz_axis": "along c"}, "Pt2": {"Vzz_1e21_V_per_m2": -6.02, "asymmetry": 0.01, "Vzz_axis": "at right angles to c"}, "Pt3": {"Vzz_1e21_V_per_m2": -9.27, "asymmetry": 0.0, "Vzz_axis": "along c"}, "Pt4": {"Vzz_1e21_V_per_m2": -4.39, "asymmetry": 0.74, "Vzz_axis": "at right angles to c"}, "Cu": {"Vzz_1e21_V_per_m2": 0.92, "asymmetry": 0.0, "isotope": "63Cu", "quadrupole_coupling_size_MHz": 4.9, "highest_NQR_line_MHz": 2.45}}}, "ground_state": {"method": "r²SCAN", "program": "dft", "energy_above_hull_meV_per_atom": 3, "magnetic_order": "none"}, "notes_on_the_results": {"notes": ["At Pt1, a coarser mesh of k-points changes the gradient by 23%.", "By Löwdin's projections in the DFT code, Pt2's d orbitals hold 8.97 electrons, and dxy + dx²−y² − (dxz + dyz)/2 − dz² is +0.02, with z along the axis of Vzz; Pt3's d orbitals hold 8.96 electrons, and dxy + dx²−y² − (dxz + dyz)/2 − dz² is 0.00, with z along the axis of Vzz; Pt4's d orbitals hold 8.97 electrons, and dxy + dx²−y² − (dxz + dyz)/2 − dz² is +0.06, with z along the axis of Vzz. These counts move charge from anions to cations, so they compare only between sites with like neighbours, and to about 0.03 electron. A positive imbalance makes Vzz more positive, but uneven p orbitals, which aren't counted, often outweigh it.", "The gradient at Pt1, Pt2, Pt3 and Pt4 is what is left of large parts that cancel.", "At Hf and Cu, a coarser mesh of k-points may change the gradient by up to a quarter, or by 0.04 × 10²¹ V/m² where it is small.", "We haven't compared a gradient at Pt1, Pt2, Pt3 and Pt4 with measurement, so the known error doesn't cover it."]}, "run_times": {"this_property": ["r²SCAN single point with electric field gradients (12 atoms, 1,014 k-points): 1.7 min on 4 vCPUs (Intel Xeon).", "r²SCAN single point with electric field gradients on a coarser k-mesh as a check (12 atoms, 486 k-points): 93 s on 4 vCPUs (Intel Xeon).", "r²SCAN single point (12 atoms, 486 k-points): 64 s on 4 vCPUs (Intel Xeon).", "Together these used 17 vCPU-minutes."]}}